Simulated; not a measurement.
{"formula": "ZnBe2Se3", "space_group": "Cc", "property": "band gap under pressure", "method": {"name": "r²SCAN, from cells of slightly less and more volume with the shape and atoms relaxed, at 0 K", "program": "dft", "known_error": "In our tests of r²SCAN on nine mostly stiff crystals without moments, the gap's dE/d ln V was on average 1.0 eV from the measured one and its dE/dP 7 meV per GPa, though a soft crystal's error per GPa can be many times that."}, "notes": ["The remaining notes are on the crystal's structure and ground state.", "The gap in r²SCAN is typically 20 to 30% too narrow, by our tests."], "structure": {"cell": {"a": 6.517, "b": 11.322, "c": 6.505, "beta": 109.1}, "sites": [["Zn", "4a", 0, 0.0863, 0], ["Be", "4a", 0.0002, 0.4167, 0.9986], ["Be", "4a", 0.498, 0.2457, 0.998], ["Se", "4a", 0.3606, 0.4049, 0.1066], ["Se", "4a", 0.3651, 0.2379, 0.6299], ["Se", "4a", 0.3952, 0.0817, 0.1318]], "relaxed_in": "r²SCAN", "starting_structure": "a calculated one from the Alexandria database"}, "values": {"gap_slope_with_pressure_meV_per_GPa": -28.0, "gap_slope_with_log_volume_eV": 2.08, "least_direct_gap_slope_with_log_volume_eV": 1.87, "hydrostatic_bulk_modulus_GPa": 74.3}, "ground_state": {"method": "r²SCAN", "program": "dft", "energy_above_hull_meV_per_atom": 14, "band_gap_eV": 3.12, "magnetic_order": "none"}, "notes_on_the_results": {"notes": ["With 2% less and more volume (steps of 0.02 in ln V), and the shape and atoms relaxed, the pressure changes by +1.55 and −1.42 GPa, which is a bulk modulus of 74.3 GPa. Each 1% of volume changes a by 0.33%, b by 0.33% and c by 0.34%, and the angles too.", "The r²SCAN gap changes by −42 meV when squeezed and by +41 meV when stretched, so dE/d ln V is 2.08 eV and dE/dP is −28.0 meV per GPa.", "The least direct gap changes by −38 meV when squeezed and by +37 meV when stretched, so its dE/d ln V is 1.87 eV and its dE/dP is −25.2 meV per GPa."]}, "run_times": {"this_property": ["r²SCAN relaxation in a fixed cell, 7 runs (12 atoms, 192 k-points): from 14 s (1 step) to 25 s (3 steps) on 16 vCPUs (AMD EPYC), summing to 2.2 min.", "r²SCAN single point with band energies, 3 runs (12 atoms, 36 k-points, bands at 58 k-points): 39 to 41 s each on 4 vCPUs (Intel Xeon), summing to 2.0 min.", "Together these used 43 vCPU-minutes."]}}